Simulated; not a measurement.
{"material": "amorphous Zr₆₇Y₂₆Si₇ oxynitride with 36% N", "family": "amorphous high-κ oxides", "design": {"base": "Zr", "second": "Y", "second_percent": 26, "third": "Si", "third_percent": 7, "fourth": null, "fourth_percent": 0, "nitrogen": 36}, "nominal_atomic_percent": {"N": 22.07, "O": 39.24, "Si": 2.71, "Y": 10.06, "Zr": 25.92}, "method": "The learned potential PET-MAD-S 1.6 cooled 6 melts of about 100 atoms (starting temperature 3900 to 4400 K) at 87 to 290 K/ps, with its pressure corrected to DFT's, to 45% of their starting temperature, and then to 300 K in a few ps. r²SCAN+rVV10 then relaxed each glass's atoms and volume at 0 K. Springs kept the hot anions from pairing. So fast a quench leaves more disorder than a real glass has, and the composition may really crystallise or unmix. VASP then calculated the cells in r²SCAN+rVV10 at one k-point, without spin. A cell counts as relaxed if no force is over 0.15 eV/Å. A learned potential proposes how the ions follow a strain or a field, and directions in which it slides are pinned. That can leave one cell's modulus a fifth too high. The moduli are Voigt's averages, an upper bound. Neighbours are counted within 1.32 times the cation's usual distance to its three nearest anions, and their means are over the cations. The mean bond length averages each kind of bond's median. The formation energy is from the elements' crystals and molecules, whose runs had their own cutoff and k-meshes, with no correction. The electrons' responses are plain r²SCAN's. The spectrum is of independent electrons on a finer mesh, with the empty bands raised by HSE06's shift. Tauc's line is fitted where α is 30,000 to 200,000 per cm, and no gap is given where it ends well below the cells' lowest transitions. The index is at 633 nm, from ε∞ in a finite field, with that spectrum's dispersion.", "check_against_measurements": {"summary": "Against measurements on dense films and bulk glasses of oxides and oxynitrides, this method's mean error, and its root-mean-square error in a change, were: density 1% low and 5% (45 cases); Young's modulus 18% low and 21% (29 cases); index 1% high and 3% (34 cases); dielectric constant κ 3% low and 37% (76 cases); Tauc gap 13% low and 23% (31 cases, and 1 with no value). Over amorphous materials of all sorts, they were 1% high and 2% for 50 bond lengths, and 1% high and 13% for 53 coordination numbers. No formation energy or thermal conductivity was compared.", "properties": {"density": {"bar": "met", "least_change_taken_as_resolved": "12%"}, "Young's modulus": {"bar": "missed, with an error in a change of 21% (23% among films), against a bar of 11% and 64% for predicting no change", "least_change_taken_as_resolved": "26%"}, "refractive index": {"bar": "missed, with an error in a change of 4.1% among films, against a bar of 3.5% and 19% for predicting no change", "least_change_taken_as_resolved": "7%"}, "dielectric constant κ": {"bar": "missed, with an error in a change of 37% (45% among films), against a bar of 15% and 90% for predicting no change", "least_change_taken_as_resolved": "57%"}, "Tauc gap": {"bar": "missed, with an error in a change of 23%, against a bar of 9% and 39% for predicting no change", "least_change_taken_as_resolved": "26%"}, "mean bond length": {"bar": "missed, with an error in a change of 2.7% among films, against a bar of 2% and 22% for predicting no change", "least_change_taken_as_resolved": "4%"}, "mean coordination number": {"bar": "missed, with an error in a change of 13% (15% among films), against a bar of 10% and 69% for predicting no change", "least_change_taken_as_resolved": "17%"}}}, "known_limit": "In the comparison with measurements, five of nine films with much La or Zr had a calculated κ of 1.6 to 1.8 times the measured one, though two of LaLuO₃ had a third too little. So a rise in κ that comes from adding either may not be real.", "density_g_per_cm3": {"mean": 5.334, "standard_error": 0.028, "cells": 6}, "youngs_modulus_gpa": {"mean": 126.009, "standard_error": 4.651, "cells": 6}, "refractive_index": {"mean": 2.382, "standard_error": 0.006, "cells": 4}, "static_dielectric_constant": {"mean": 25.905, "standard_error": 1.408, "cells": 4}, "tauc_gap_ev": {"mean": 3.416, "standard_error": 0.049, "cells": 4}, "mean_coordination": {"mean": 5.926, "standard_error": 0.035, "cells": 6}, "mean_bond_length_angstrom": {"mean": 2.181, "standard_error": 0.004, "cells": 6}, "formation_energy_ev_per_atom": {"mean": -2.894, "standard_error": 0.005, "cells": 6}, "reuss_lower_bound_on_youngs_modulus_gpa": 112.987, "neighbours": {"N": {"Si": {"number": 0.242, "median_distance_angstrom": 1.717}, "Y": {"number": 0.894, "median_distance_angstrom": 2.403}, "Zr": {"number": 2.871, "median_distance_angstrom": 2.152}}, "O": {"Si": {"number": 0.137, "median_distance_angstrom": 1.659}, "Y": {"number": 1.179, "median_distance_angstrom": 2.32}, "Zr": {"number": 2.274, "median_distance_angstrom": 2.14}}, "Si": {"N": {"number": 2.0, "median_distance_angstrom": 1.717}, "O": {"number": 2.0, "median_distance_angstrom": 1.659}}, "Y": {"N": {"number": 1.967, "median_distance_angstrom": 2.403}, "O": {"number": 4.6, "median_distance_angstrom": 2.32}}, "Zr": {"N": {"number": 2.445, "median_distance_angstrom": 2.152}, "O": {"number": 3.432, "median_distance_angstrom": 2.14}}}, "spectrum": {"note": "Near and below the gap it includes the defect states that so fast a quench leaves.", "photon_energy_ev": [2.4, 2.9, 3.4, 3.9, 4.4, 4.9, 5.4, 5.9, 6.4], "epsilon_2": [0.0, 0.0, 0.007, 0.528, 1.809, 3.249, 4.221, 5.071, 5.557]}, "notes_on_the_results": {"remarks": ["2 of the 6 melts showed Bragg peaks at first, and ended amorphous only when cooled again, faster.", "HSE06's highest filled and lowest empty levels at Γ, which may be a defect's, lie 3.43, 3.50, 3.54, 3.75 eV apart in the cells. It puts the six levels on each side of the gap 0.84 eV further apart, on average, than r²SCAN does.", "Tauc's line is fitted to the cells' mean r²SCAN spectrum of independent electrons, raised by that much, where α is 30,000 to 200,000 cm⁻¹. α first reaches 10,000 cm⁻¹ at 3.65 eV and 100,000 cm⁻¹ at 4.25 eV.", "The cells' own indices are 2.385, 2.366, 2.392, 2.387, and those cells' mean density is 5.329 g/cm³."]}, "run_times": ["melt and quench on the learned potential PET-MAD-S 1.6 (with VASP's single points, to correct its pressure), 6 runs (98 to 101 atoms): 3,430 to 10,689 s each on 4 vCPUs (AMD EPYC, Intel Xeon).", "r²SCAN+rVV10 relaxation in VASP, 6 runs (98 to 101 atoms): 411 to 805 s each on 16 vCPUs (AMD EPYC, Intel Xeon).", "r²SCAN response to a field in VASP, 4 runs (98 to 101 atoms): 1,677 to 2,400 s each on 16 vCPUs (AMD EPYC, Intel Xeon).", "r²SCAN+rVV10 force constants in VASP, 4 runs (98 to 101 atoms): 507 to 832 s each on 16 vCPUs (AMD EPYC, Intel Xeon).", "r²SCAN+rVV10 elastic constants in VASP, 6 runs (98 to 101 atoms): 673 to 1,143 s each on 16 vCPUs (AMD EPYC, Intel Xeon).", "HSE06 levels in VASP, 4 runs (98 to 101 atoms): 284 to 356 s each on 16 vCPUs (AMD EPYC).", "r²SCAN optical spectrum in VASP, 4 runs (98 to 101 atoms): 607 to 1,827 s each on 16 vCPUs (AMD EPYC, Intel Xeon)."]}